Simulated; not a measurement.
{"film": "hydrogenated amorphous silicon carbonitride (SiCN:H) with 39% H", "gas": "H₂", "bond": "Si–N", "reaction": "Si–N + H₂ → Si–H + H–N", "method": "Plane-wave PAW DFT in VASP 6.6.1, at Γ, in fixed periodic cells with one molecule and no spin. The learned potential PET-MAD, with D3(BJ), proposed paths from each bond's roomiest sides, chose the bonds that DFT repeats, and chose the optimiser's steps. r²SCAN+rVV10 converged every minimum and saddle on its own forces at 400 eV, and relaxed down both sides of each saddle. Vibrations, and the energies that an outcome or a doubt quotes, are also at those settings. The other energies are single points at those structures, at 600 eV and with harder PAW datasets for most non-metals, in r²SCAN+rVV10, r²SCAN, rev-vdW-DF2 and PBE0-D3(BJ), of which the last three may prefer other structures. The top and the products were also tried as a triplet and with opposed spins, in r²SCAN+rVV10.", "cells": "The film is modelled by 5 periodic cells, with no surface, which were chosen from 12 for a low energy and a wide gap. Each was built from chosen groups, with no dangling bond, by Wooten, Winer and Weaire's bond switching on our own rough springs, at a chosen 1.9 g/cm³, so its chemistry is assumed, and a deposited film has more defects. The learned potential PET-MAD-S 1.6 then relaxed each, with or without a brief anneal, and kept whichever of 50 or more local disturbances lowered it, and r²SCAN+rVV10 relaxed it to zero stress. This record uses 3 of them, with their atoms relaxed again in VASP.", "atoms_in_a_cell": {"Si": 36, "N": 22, "C": 28, "H": 54}, "check_against_measurements": "These reactions missed our check against the literature, which is thin, and covers only H₂O and H₂ at Si–O, Ge–O, Si–Si and Si–N. With zero-point energies, r²SCAN+rVV10's lowest energies of reaction were 0.5 to 1.6 eV under four measured enthalpies, in silica, a sodium silicate and amorphous silicon, with one sign right. That mean error of 1.1 eV, or 530% of their size, misses both our first mark of 35% and the looser 0.3 eV that replaced it. Looking afterwards, we found each measured value between our lowest and typical ones, so these quickly made cells' most strained bonds are probably weaker than those that such measurements see. Only two of three measured orders were right, as H₂ came out harder to free from silicon than from its nitride. Two barriers met their mark of 25% on average, which says little: H₂'s release from silicon was 36% too high, and SiO₂'s typical barrier for H₂O matched a value that a model only extrapolates from the growth of cracks.", "known_errors": "In 14 such reactions of small molecules, all four functionals put the top too low against CCSD(T), by 0.16 to 0.23 eV on average (12 to 18%). So their agreement doesn't bound the error, and a rate may be 10³ to 10⁴ times too high at 25 °C, though tunnelling would raise the true one. Their energies of reaction were 0.03 to 0.05 eV off (4 to 8%). At 26 bonds in films, none of them a sulphide or selenide, our second DFT code agreed in r²SCAN+rVV10 to about 0.01 eV (1 to 2%). So did a 2×2×2 mesh, but for In₂O₃ and silicon's Si–Si, where it was 0.05 to 0.08 eV higher (3 to 13%). The search can miss the molecule's lowest pose near a bond, which leaves a barrier too low. The rest is by the learned potential. In a cell twice as wide, tops moved by 0.05 eV on average (3%) and products by 0.08 eV (13%), mostly down. The choice of random bonds leaves a typical value unsure by about 0.2 eV (11% of a top, and 27% of an energy of reaction), and a lowest value depends on these cells' few most strained bonds. In eight cases of silicon's compounds with no metal, a search with twice the effort moved no lowest or median top or energy of reaction by over 0.07 eV (7% of their mean size).", "definitions": "The molecule H–Y splits across one of the film's bonds M–X, to give M–Y and X–H. Here M is Si, X is N, and Y is the molecule's other H. Energies over the free gas include the strain of making room in a cell of fixed volume, which a surface would spare, and which can outweigh the bonds' own energies in a dense film or for a large molecule. The molecule reacts alone, inside the film. A second molecule, a surface, a charge or a radical can lower the barrier greatly. Other reactions, as where H goes to an atom that isn't bonded to M, weren't searched, and may be easier or end lower. These products too may lie lower once they have moved further apart. The top is the path's highest saddle, and the barrier counts from the lowest minimum found before it, which is usually the intact molecule near the bond or bound to M. Its way through the film to that minimum isn't included, and may be the slower step. The potential also proposed other forms of the molecule and of the products near the path's two ends, and the ways between those and the path weren't followed. The energy of reaction is that of the products' lowest form found. Where the film relaxed lower once the gas was taken away, energies count from that. Rates are for one bond, by harmonic transition-state theory, with no tunnelling or back reaction. Only the molecule, M, X and X's own H vibrate, none more softly than 60 cm⁻¹. A prefactor goes with the barrier as given, and so holds the zero-point term. The rate at 1 bar is the rate once there times the chance that a molecule is there, in equilibrium with an ideal gas, and free energies have each gas at 1 bar. The film needn't last at these temperatures.", "search": "The cells have 174 such bonds. The potential searched 24 at random, and 24 more whose tops or products were their cell's lowest in a quicker look at the rest. At the random ones it found a saddle at 21 and products that didn't last at 3. Those counts aren't DFT's.", "summary_eV": {"the lowest top over the free gas": {"r²SCAN+rVV10": 1.57, "r²SCAN": 1.67, "rev-vdW-DF2": 1.54, "PBE0-D3(BJ)": 1.51, "note": "M and X stay bonded."}, "the barrier at the bond with the lowest top": {"r²SCAN+rVV10": 1.68, "r²SCAN": 1.69, "rev-vdW-DF2": 1.66, "PBE0-D3(BJ)": 1.64, "note": "M and X stay bonded."}, "the lowest energy of reaction": {"r²SCAN+rVV10": -0.79, "r²SCAN": -0.72, "rev-vdW-DF2": -0.67, "PBE0-D3(BJ)": -0.9}, "a typical top over the free gas": {"r²SCAN+rVV10": 2.37, "r²SCAN": 2.47, "rev-vdW-DF2": 2.31, "PBE0-D3(BJ)": 2.29, "note": "It's over 3 bonds. A doubt at one of them: The path's stretches weren't all joined by saddles' own descents, so it may have a further hump."}, "a typical barrier": {"r²SCAN+rVV10": 2.44, "r²SCAN": 2.45, "rev-vdW-DF2": 2.38, "PBE0-D3(BJ)": 2.38, "note": "It's over 3 bonds. A doubt at one of them: The path's stretches weren't all joined by saddles' own descents, so it may have a further hump."}, "a typical energy of reaction": {"r²SCAN+rVV10": 1.13, "r²SCAN": 1.21, "rev-vdW-DF2": 1.16, "PBE0-D3(BJ)": 1.04, "note": "It's over 3 bonds."}}, "methods_agree_on": {"the sign of the lowest energy of reaction": true, "the sign of a typical energy of reaction": true, "the order of the bonds' tops": true, "the order of their energies of reaction": true}, "bonds": [{"cell": 1, "atoms_M_and_X": [27, 53], "chosen_for": "low products", "outcome": "The path has one saddle.", "over_the_free_gas_and_the_bare_film_eV": {"before the top": {"r²SCAN+rVV10": -0.09, "r²SCAN": -0.02, "rev-vdW-DF2": -0.12, "PBE0-D3(BJ)": -0.12}, "top": {"r²SCAN+rVV10": 2.16, "r²SCAN": 2.25, "rev-vdW-DF2": 2.09, "PBE0-D3(BJ)": 2.09}, "products": {"r²SCAN+rVV10": -0.79, "r²SCAN": -0.72, "rev-vdW-DF2": -0.67, "PBE0-D3(BJ)": -0.9}}, "barrier_eV": {"r²SCAN+rVV10": 2.24, "r²SCAN": 2.26, "rev-vdW-DF2": 2.21, "PBE0-D3(BJ)": 2.21}, "r²SCAN+rVV10": {"zero-point_energies_to_add_eV": {"before the top": 0.03, "top": 0.12, "products": 0.26}, "top's_imaginary_wavenumber_with_the_rest_of_the_film_held_per_cm": 905, "bare_film": {"M's_neighbours_Å": "H 1.49, N 1.77, C 1.85, C 1.89", "X's_neighbours_Å": "H 1.02, Si 1.74, Si 1.77", "angles_at_X_from_M_degrees": [114, 121], "distances_Å": {"M–X": 1.77}, "Bader_charges": {"M": 2.83, "X": -1.95}, "gap_at_Γ_eV": {"r²SCAN+rVV10": 3.94, "PBE0-D3(BJ)": 5.49}}, "before the top": {"distances_Å": {"M–X": 1.77, "M–Y": 4.2, "Y–H": 0.75, "X–H": 4.18}, "Bader_charges": {"M": 2.84, "X": -1.95, "Y": -0.02, "H": 0.01}, "Y's_neighbours_Å": "H 0.75", "gap_at_Γ_eV": {"r²SCAN+rVV10": 4.04, "PBE0-D3(BJ)": 5.61}}, "top": {"distances_Å": {"M–X": 1.94, "M–Y": 1.9, "Y–H": 1.22, "X–H": 1.16}, "Bader_charges": {"M": 2.74, "X": -1.79, "Y": -0.58, "H": 0.42}, "gap_at_Γ_eV": {"r²SCAN+rVV10": 3.69, "PBE0-D3(BJ)": 5.18}}, "products": {"distances_Å": {"M–X": 4.57, "M–Y": 1.49, "Y–H": 4.04, "X–H": 1.01}, "Bader_charges": {"M": 2.7, "X": -1.6, "Y": -0.66, "H": 0.4}, "Y's_neighbours_Å": "Si 1.49", "gap_at_Γ_eV": {"r²SCAN+rVV10": 4.0, "PBE0-D3(BJ)": 5.57}}, "atoms_about_M_at_the_top_Å": "Si(M) 0.00 0.00 0.00; H -1.26 -0.76 0.23; C 1.72 -0.68 0.01; H(Y) -0.22 -0.88 -1.66; N(X) 0.07 1.31 -1.42; C -0.20 1.09 1.64; H(H) 0.00 0.29 -1.96; H -1.04 1.63 1.18; H 1.98 -0.95 1.04; H 1.74 -1.61 -0.58; H -0.84 1.74 -1.59; H -2.39 1.17 -0.11; Si 1.46 2.46 -1.61; H -1.91 2.79 -0.67; C 1.59 3.17 0.15; H 1.61 -1.34 -3.10; C 2.93 1.45 -2.14; H 0.71 -0.37 -4.27; H -0.88 1.62 -3.98; C 1.71 -0.76 -4.03", "rates": {"25 °C": {"log10_prefactor_per_s": 9.0, "log10_rate_once_there_per_s": -28.9, "log10_rate_at_1_bar_per_s": -30.9, "its_range_over_the_methods": [-32.4, -29.8], "free_energy_of_reaction_eV": -0.24}, "400 °C": {"log10_prefactor_per_s": 8.9, "log10_rate_once_there_per_s": -7.9, "log10_rate_at_1_bar_per_s": -10.2, "its_range_over_the_methods": [-10.9, -9.7], "free_energy_of_reaction_eV": 0.23}, "900 °C": {"log10_prefactor_per_s": 8.7, "log10_rate_once_there_per_s": -0.9, "log10_rate_at_1_bar_per_s": -3.1, "its_range_over_the_methods": [-3.5, -2.8], "free_energy_of_reaction_eV": 0.85}}}}, {"cell": 1, "atoms_M_and_X": [28, 48], "chosen_for": "a low top", "outcome": "The path has 2 saddles. With the rest of the film held, the reacting atoms have no unstable vibration at the top, so their softest stands in for it, and any rate is rougher.", "over_the_free_gas_and_the_bare_film_eV": {"before the top": {"r²SCAN+rVV10": -0.1, "r²SCAN": -0.03, "rev-vdW-DF2": -0.13, "PBE0-D3(BJ)": -0.12}, "top": {"r²SCAN+rVV10": 1.64, "r²SCAN": 1.75, "rev-vdW-DF2": 1.6, "PBE0-D3(BJ)": 1.54}, "products": {"r²SCAN+rVV10": 0.17, "r²SCAN": 0.26, "rev-vdW-DF2": 0.3, "PBE0-D3(BJ)": 0.12}}, "barrier_eV": {"r²SCAN+rVV10": 1.74, "r²SCAN": 1.78, "rev-vdW-DF2": 1.73, "PBE0-D3(BJ)": 1.67}, "r²SCAN+rVV10": {"zero-point_energies_to_add_eV": {"before the top": 0.02, "top": 0.23, "products": 0.26}, "each_step's_start,_saddle_and_end_over_the_path's_start,_at_the_search's_settings,_eV": [[0.0, 1.73, 1.54], [1.54, 1.74, 0.28]], "bare_film": {"M's_neighbours_Å": "N 1.79, C 1.85, C 1.85, C 1.87", "X's_neighbours_Å": "Si 1.76, Si 1.78, Si 1.79", "angles_at_X_from_M_degrees": [106, 115], "distances_Å": {"M–X": 1.79}, "Bader_charges": {"M": 2.86, "X": -2.3}, "gap_at_Γ_eV": {"r²SCAN+rVV10": 3.94, "PBE0-D3(BJ)": 5.49}}, "before the top": {"distances_Å": {"M–X": 1.79, "M–Y": 6.12, "Y–H": 0.75, "X–H": 4.6}, "Bader_charges": {"M": 2.86, "X": -2.3, "Y": -0.01, "H": 0.01}, "Y's_neighbours_Å": "H 0.75", "gap_at_Γ_eV": {"r²SCAN+rVV10": 4.0, "PBE0-D3(BJ)": 5.57}}, "top": {"distances_Å": {"M–X": 1.96, "M–Y": 2.31, "Y–H": 1.64, "X–H": 1.04}, "Bader_charges": {"M": 2.78, "X": -2.04, "Y": -0.69, "H": 0.47}, "other_bonds_changed": {"made": {"Si–H(Y)": 1}}, "gap_at_Γ_eV": {"r²SCAN+rVV10": 3.53, "PBE0-D3(BJ)": 5.02}}, "products": {"distances_Å": {"M–X": 3.07, "M–Y": 1.48, "Y–H": 2.05, "X–H": 1.02}, "Bader_charges": {"M": 2.76, "X": -1.97, "Y": -0.67, "H": 0.43}, "Y's_neighbours_Å": "Si 1.48", "gap_at_Γ_eV": {"r²SCAN+rVV10": 3.87, "PBE0-D3(BJ)": 5.42}}, "atoms_about_M_at_the_top_Å": "Si(M) 0.00 0.00 0.00; C -1.83 0.03 -0.10; C 0.47 -0.99 1.50; C 0.47 -0.84 -1.60; N(X) 0.39 1.78 0.72; H -0.07 -1.92 1.29; H(Y) 0.77 1.52 -1.57; H(H) 0.66 2.30 -0.13; H 0.57 -1.92 -1.38; H 2.18 -1.17 -0.13; H 1.41 -0.51 -2.04; Si -0.30 -0.06 2.89; Si -1.27 2.42 1.28; Si -0.89 -0.59 -2.87; Si 1.75 1.81 1.96; C -1.69 1.11 2.54; C -1.34 1.25 -2.87; N -2.15 2.72 -0.23; N 1.10 0.91 3.28; Si 0.23 2.38 -2.80; H 0.27 3.56 -1.84; H 1.39 1.74 -3.57; H 1.87 3.25 2.30; H 0.89 4.91 -0.17", "rates": {"25 °C": {"log10_prefactor_per_s": 6.7, "log10_rate_once_there_per_s": -22.7, "log10_rate_at_1_bar_per_s": -24.1, "its_range_over_the_methods": [-25.9, -22.5], "free_energy_of_reaction_eV": 0.74}, "400 °C": {"log10_prefactor_per_s": 7.6, "log10_rate_once_there_per_s": -5.4, "log10_rate_at_1_bar_per_s": -7.2, "its_range_over_the_methods": [-8.0, -6.5], "free_energy_of_reaction_eV": 1.22}, "900 °C": {"log10_prefactor_per_s": 7.7, "log10_rate_once_there_per_s": 0.2, "log10_rate_at_1_bar_per_s": -1.6, "its_range_over_the_methods": [-2.0, -1.1], "free_energy_of_reaction_eV": 1.87}}}}, {"cell": 1, "atoms_M_and_X": [31, 37], "chosen_for": "being typical", "outcome": "The path has 2 saddles.", "over_the_free_gas_and_the_bare_film_eV": {"before the top": {"r²SCAN+rVV10": -0.08, "r²SCAN": -0.01, "rev-vdW-DF2": -0.11, "PBE0-D3(BJ)": -0.12}, "top": {"r²SCAN+rVV10": 2.63, "r²SCAN": 2.74, "rev-vdW-DF2": 2.54, "PBE0-D3(BJ)": 2.57}, "products": {"r²SCAN+rVV10": 1.23, "r²SCAN": 1.3, "rev-vdW-DF2": 1.22, "PBE0-D3(BJ)": 1.18}}, "barrier_eV": {"r²SCAN+rVV10": 2.72, "r²SCAN": 2.75, "rev-vdW-DF2": 2.65, "PBE0-D3(BJ)": 2.69}, "r²SCAN+rVV10": {"zero-point_energies_to_add_eV": {"before the top": 0.03, "top": 0.11, "products": 0.25}, "top's_imaginary_wavenumber_with_the_rest_of_the_film_held_per_cm": 1065, "each_step's_start,_saddle_and_end_over_the_path's_start,_at_the_search's_settings,_eV": [[0.0, 2.71, 2.31], [2.31, 2.36, 1.31]], "bare_film": {"M's_neighbours_Å": "N 1.77, C 1.85, C 1.86, C 1.88", "X's_neighbours_Å": "Si 1.72, Si 1.73, Si 1.77", "angles_at_X_from_M_degrees": [113, 119], "distances_Å": {"M–X": 1.77}, "Bader_charges": {"M": 2.87, "X": -2.33}, "gap_at_Γ_eV": {"r²SCAN+rVV10": 3.94, "PBE0-D3(BJ)": 5.49}}, "before the top": {"distances_Å": {"M–X": 1.77, "M–Y": 6.04, "Y–H": 0.75, "X–H": 5.49}, "Bader_charges": {"M": 2.87, "X": -2.33, "Y": -0.01, "H": 0.0}, "Y's_neighbours_Å": "H 0.75", "gap_at_Γ_eV": {"r²SCAN+rVV10": 4.04, "PBE0-D3(BJ)": 5.61}}, "top": {"distances_Å": {"M–X": 1.97, "M–Y": 1.78, "Y–H": 1.23, "X–H": 1.16}, "Bader_charges": {"M": 2.78, "X": -2.12, "Y": -0.58, "H": 0.41}, "gap_at_Γ_eV": {"r²SCAN+rVV10": 3.7, "PBE0-D3(BJ)": 5.15}}, "products": {"distances_Å": {"M–X": 3.18, "M–Y": 1.47, "Y–H": 1.92, "X–H": 1.02}, "Bader_charges": {"M": 2.74, "X": -1.97, "Y": -0.67, "H": 0.42}, "Y's_neighbours_Å": "Si 1.47", "gap_at_Γ_eV": {"r²SCAN+rVV10": 3.91, "PBE0-D3(BJ)": 5.48}}, "atoms_about_M_at_the_top_Å": "Si(M) 0.00 0.00 0.00; H(Y) 0.45 -0.97 -1.42; C -0.49 -1.54 0.94; C 1.70 0.70 -0.43; H(H) -0.51 -0.32 -1.84; C -0.45 1.26 1.43; N(X) -1.45 0.12 -1.33; H 0.40 -1.75 1.57; H 2.43 -0.12 -0.34; H 1.70 0.98 -1.48; H 0.13 2.18 1.27; H 2.01 1.55 0.18; Si -0.47 -3.03 -0.10; Si -2.11 1.75 -1.47; Si -2.51 -1.31 -1.44; C -0.71 2.93 -1.39; N -1.54 -2.73 -1.52; H -3.30 -1.28 -0.17; C -3.16 2.08 0.06; N 1.05 -3.76 -0.67; H 1.26 -2.48 -3.02; N -2.87 2.10 -3.03", "rates": {"25 °C": {"log10_prefactor_per_s": 9.2, "log10_rate_once_there_per_s": -36.7, "log10_rate_at_1_bar_per_s": -38.9, "its_range_over_the_methods": [-40.6, -37.2], "free_energy_of_reaction_eV": 1.78}, "400 °C": {"log10_prefactor_per_s": 9.1, "log10_rate_once_there_per_s": -11.2, "log10_rate_at_1_bar_per_s": -13.6, "its_range_over_the_methods": [-14.4, -12.9], "free_energy_of_reaction_eV": 2.25}, "900 °C": {"log10_prefactor_per_s": 8.9, "log10_rate_once_there_per_s": -2.7, "log10_rate_at_1_bar_per_s": -5.0, "its_range_over_the_methods": [-5.5, -4.6], "free_energy_of_reaction_eV": 2.88}}}}, {"cell": 2, "atoms_M_and_X": [6, 52], "chosen_for": "a low top", "outcome": "The path has 2 saddles. M and X stay bonded in the products.", "over_the_free_gas_and_the_bare_film_eV": {"before the top": {"r²SCAN+rVV10": -0.11, "r²SCAN": -0.02, "rev-vdW-DF2": -0.12, "PBE0-D3(BJ)": -0.13}, "top": {"r²SCAN+rVV10": 1.57, "r²SCAN": 1.67, "rev-vdW-DF2": 1.54, "PBE0-D3(BJ)": 1.51}, "products": {"r²SCAN+rVV10": 0.83, "r²SCAN": 0.92, "rev-vdW-DF2": 0.9, "PBE0-D3(BJ)": 0.65}}, "barrier_eV": {"r²SCAN+rVV10": 1.68, "r²SCAN": 1.69, "rev-vdW-DF2": 1.66, "PBE0-D3(BJ)": 1.64}, "r²SCAN+rVV10": {"zero-point_energies_to_add_eV": {"before the top": 0.04, "top": 0.12, "products": 0.32}, "top's_imaginary_wavenumber_with_the_rest_of_the_film_held_per_cm": 622, "each_step's_start,_saddle_and_end_over_the_path's_start,_at_the_search's_settings,_eV": [[0.0, 1.67, 1.6], [1.61, 1.66, 0.95]], "bare_film": {"M's_neighbours_Å": "N 1.75, N 1.75, C 1.89, C 1.97", "X's_neighbours_Å": "H 1.02, Si 1.75, Si 1.76", "angles_at_X_from_M_degrees": [108, 115], "distances_Å": {"M–X": 1.75}, "Bader_charges": {"M": 2.88, "X": -1.98}, "gap_at_Γ_eV": {"r²SCAN+rVV10": 3.89, "PBE0-D3(BJ)": 5.46}}, "before the top": {"distances_Å": {"M–X": 1.75, "M–Y": 4.86, "Y–H": 0.75, "X–H": 3.17}, "Bader_charges": {"M": 2.88, "X": -1.98, "Y": -0.02, "H": 0.02}, "Y's_neighbours_Å": "H 0.75", "gap_at_Γ_eV": {"r²SCAN+rVV10": 3.9, "PBE0-D3(BJ)": 5.48}}, "top": {"distances_Å": {"M–X": 1.83, "M–Y": 2.76, "Y–H": 1.16, "X–H": 1.18}, "Bader_charges": {"M": 2.86, "X": -1.84, "Y": -0.57, "H": 0.4}, "gap_at_Γ_eV": {"r²SCAN+rVV10": 3.34, "PBE0-D3(BJ)": 4.83}}, "products": {"distances_Å": {"M–X": 1.96, "M–Y": 1.51, "Y–H": 2.04, "X–H": 1.02}, "Bader_charges": {"M": 2.85, "X": -1.72, "Y": -0.69, "H": 0.43}, "Y's_neighbours_Å": "Si 1.51", "gap_at_Γ_eV": {"r²SCAN+rVV10": 3.86, "PBE0-D3(BJ)": 5.44}}, "atoms_about_M_at_the_top_Å": "Si(M) 0.00 0.00 0.00; N 1.35 1.09 -0.16; N(X) 0.68 -0.98 1.39; C -1.53 0.77 0.79; C -0.12 -0.92 -1.69; H(H) 0.18 -2.00 1.06; H 1.67 -1.15 1.09; H 1.18 2.07 -0.34; H(Y) -0.23 -2.74 0.27; H 1.19 1.78 1.94; Si 2.84 0.46 -0.75; Si 0.48 -0.20 3.03; H -2.11 -2.42 0.39; Si -0.02 -2.90 -1.51; C 0.50 1.64 2.79; N 3.08 -1.17 -0.10; N -1.19 -0.66 3.24; C -2.97 -1.89 0.84; H -1.35 -3.57 -1.31; H 1.94 -3.58 -0.04; C 1.54 -3.87 -1.01; H 1.25 -3.45 2.72; H 2.82 -2.92 2.12; H 1.20 -4.91 -0.92", "rates": {"25 °C": {"log10_prefactor_per_s": 9.4, "log10_rate_once_there_per_s": -19.0, "log10_rate_at_1_bar_per_s": -21.2, "its_range_over_the_methods": [-22.9, -20.2], "free_energy_of_reaction_eV": 1.46}, "400 °C": {"log10_prefactor_per_s": 9.3, "log10_rate_once_there_per_s": -3.3, "log10_rate_at_1_bar_per_s": -6.0, "its_range_over_the_methods": [-6.7, -5.5], "free_energy_of_reaction_eV": 1.96}, "900 °C": {"log10_prefactor_per_s": 9.1, "log10_rate_once_there_per_s": 1.9, "log10_rate_at_1_bar_per_s": -0.8, "its_range_over_the_methods": [-1.2, -0.5], "free_energy_of_reaction_eV": 2.66}}}}, {"cell": 3, "atoms_M_and_X": [20, 58], "chosen_for": "being typical", "outcome": "The path has one saddle. The barrier counts from another minimum of the molecule's, which lies 0.02 eV under the path's start.", "over_the_free_gas_and_the_bare_film_eV": {"before the top": {"r²SCAN+rVV10": -0.05, "r²SCAN": 0.04, "rev-vdW-DF2": -0.04, "PBE0-D3(BJ)": -0.08}, "top": {"r²SCAN+rVV10": 2.22, "r²SCAN": 2.32, "rev-vdW-DF2": 2.17, "PBE0-D3(BJ)": 2.15}, "products": {"r²SCAN+rVV10": 1.17, "r²SCAN": 1.26, "rev-vdW-DF2": 1.12, "PBE0-D3(BJ)": 1.05}}, "barrier_eV": {"r²SCAN+rVV10": 2.27, "r²SCAN": 2.29, "rev-vdW-DF2": 2.2, "PBE0-D3(BJ)": 2.23}, "r²SCAN+rVV10": {"zero-point_energies_to_add_eV": {"before the top": 0.07, "top": 0.13, "products": 0.26}, "top's_imaginary_wavenumber_with_the_rest_of_the_film_held_per_cm": 1039, "bare_film": {"M's_neighbours_Å": "N 1.73, N 1.74, C 1.86, C 1.88", "X's_neighbours_Å": "H 1.01, Si 1.72, Si 1.73", "angles_at_X_from_M_degrees": [121, 123], "distances_Å": {"M–X": 1.73}, "Bader_charges": {"M": 2.97, "X": -1.98}, "gap_at_Γ_eV": {"r²SCAN+rVV10": 4.08, "PBE0-D3(BJ)": 5.67}}, "before the top": {"distances_Å": {"M–X": 1.73, "M–Y": 3.25, "Y–H": 0.75, "X–H": 3.17}, "Bader_charges": {"M": 2.97, "X": -1.98, "Y": -0.01, "H": 0.01}, "Y's_neighbours_Å": "H 0.75", "gap_at_Γ_eV": {"r²SCAN+rVV10": 4.09, "PBE0-D3(BJ)": 5.67}}, "top": {"distances_Å": {"M–X": 1.88, "M–Y": 1.82, "Y–H": 1.22, "X–H": 1.16}, "Bader_charges": {"M": 2.88, "X": -1.78, "Y": -0.58, "H": 0.42}, "gap_at_Γ_eV": {"r²SCAN+rVV10": 4.12, "PBE0-D3(BJ)": 5.64}}, "products": {"distances_Å": {"M–X": 3.58, "M–Y": 1.47, "Y–H": 1.81, "X–H": 1.01}, "Bader_charges": {"M": 2.83, "X": -1.64, "Y": -0.67, "H": 0.44}, "Y's_neighbours_Å": "Si 1.47", "gap_at_Γ_eV": {"r²SCAN+rVV10": 4.11, "PBE0-D3(BJ)": 5.69}}, "atoms_about_M_at_the_top_Å": "Si(M) 0.00 0.00 0.00; H(Y) -1.18 0.74 -1.18; N 1.19 -1.03 0.92; C -1.53 -0.21 1.05; N(X) 0.08 -1.02 -1.58; C 0.91 1.66 -0.04; H(H) -0.78 -0.26 -1.75; H 0.83 -0.68 -2.19; H -2.22 -0.89 0.53; H 0.38 2.33 0.65; H -2.06 0.75 1.14; H 0.79 2.12 -1.03; H -1.34 -0.62 2.05; H 0.71 0.88 2.65; Si 1.68 -0.22 2.38; Si 0.04 -2.80 -1.64; N -1.34 -3.38 -0.74; H -2.45 -0.76 -2.96; C 1.59 -3.49 -0.90; H -3.66 0.14 -2.01; H -0.09 -3.10 -3.09; C -3.52 -0.54 -2.86", "rates": {"25 °C": {"log10_prefactor_per_s": 10.9, "log10_rate_once_there_per_s": -27.5, "log10_rate_at_1_bar_per_s": -32.2, "its_range_over_the_methods": [-33.9, -31.1], "free_energy_of_reaction_eV": 1.73}, "400 °C": {"log10_prefactor_per_s": 10.7, "log10_rate_once_there_per_s": -6.3, "log10_rate_at_1_bar_per_s": -10.8, "its_range_over_the_methods": [-11.6, -10.3], "free_energy_of_reaction_eV": 2.19}, "900 °C": {"log10_prefactor_per_s": 10.5, "log10_rate_once_there_per_s": 0.8, "log10_rate_at_1_bar_per_s": -3.6, "its_range_over_the_methods": [-4.0, -3.3], "free_energy_of_reaction_eV": 2.82}}}}, {"cell": 3, "atoms_M_and_X": [36, 42], "chosen_for": "being typical", "outcome": "The path has 3 saddles.", "over_the_free_gas_and_the_bare_film_eV": {"before the top": {"r²SCAN+rVV10": -0.08, "r²SCAN": 0.03, "rev-vdW-DF2": -0.07, "PBE0-D3(BJ)": -0.1}, "top": {"r²SCAN+rVV10": 2.25, "r²SCAN": 2.35, "rev-vdW-DF2": 2.22, "PBE0-D3(BJ)": 2.13}, "products": {"r²SCAN+rVV10": 1.0, "r²SCAN": 1.09, "rev-vdW-DF2": 1.14, "PBE0-D3(BJ)": 0.87}}, "barrier_eV": {"r²SCAN+rVV10": 2.33, "r²SCAN": 2.33, "rev-vdW-DF2": 2.29, "PBE0-D3(BJ)": 2.23}, "r²SCAN+rVV10": {"zero-point_energies_to_add_eV": {"before the top": 0.08, "top": 0.15, "products": 0.32}, "top's_imaginary_wavenumber_with_the_rest_of_the_film_held_per_cm": 949, "each_step's_start,_saddle_and_end_over_the_path's_start,_at_the_search's_settings,_eV": [[0.0, 2.32, 1.08], [0.88, 2.23, 1.81], [1.81, 2.0, 1.1]], "bare_film": {"M's_neighbours_Å": "N 1.75, N 1.76, N 1.78, C 1.81", "X's_neighbours_Å": "Si 1.75, Si 1.78, Si 1.80", "angles_at_X_from_M_degrees": [120, 125], "distances_Å": {"M–X": 1.78}, "Bader_charges": {"M": 3.02, "X": -2.29}, "gap_at_Γ_eV": {"r²SCAN+rVV10": 4.08, "PBE0-D3(BJ)": 5.67}}, "before the top": {"distances_Å": {"M–X": 1.78, "M–Y": 4.86, "Y–H": 0.75, "X–H": 4.6}, "Bader_charges": {"M": 3.02, "X": -2.29, "Y": -0.04, "H": 0.03}, "Y's_neighbours_Å": "H 0.75", "gap_at_Γ_eV": {"r²SCAN+rVV10": 4.09, "PBE0-D3(BJ)": 5.67}}, "top": {"distances_Å": {"M–X": 1.84, "M–Y": 2.81, "Y–H": 1.06, "X–H": 1.26}, "Bader_charges": {"M": 3.01, "X": -2.12, "Y": -0.54, "H": 0.35}, "other_bonds_changed": {"made": {"Si–H(Y)": 1}}, "gap_at_Γ_eV": {"r²SCAN+rVV10": 3.98, "PBE0-D3(BJ)": 5.55}}, "products": {"distances_Å": {"M–X": 2.94, "M–Y": 1.45, "Y–H": 1.78, "X–H": 1.02}, "Bader_charges": {"M": 2.91, "X": -2.05, "Y": -0.68, "H": 0.47}, "Y's_neighbours_Å": "Si 1.45", "gap_at_Γ_eV": {"r²SCAN+rVV10": 4.07, "PBE0-D3(BJ)": 5.66}}, "atoms_about_M_at_the_top_Å": "Si(M) 0.00 0.00 0.00; N -1.43 -0.24 0.95; N -0.13 -0.54 -1.65; C 0.20 1.80 0.04; N(X) 1.48 -0.61 0.89; H(H) 2.13 -0.26 -0.13; H 1.15 2.07 -0.44; H(Y) 2.66 0.29 -0.87; Si -0.99 -0.60 2.57; Si 0.45 2.09 1.86; Si -2.83 0.62 0.42; Si -1.58 0.25 -2.48; Si 1.36 -1.21 -2.33; N 0.16 0.69 2.93; Si 1.39 -2.30 1.57; Si 2.79 0.38 1.84; C -0.31 -2.37 2.42; N 2.56 -1.89 -1.28; H 1.81 1.01 -2.85; H 1.40 -3.31 0.49; N 2.04 0.08 -3.20; Si 3.93 -0.85 -0.92; H 2.70 -2.89 -1.34; N 4.14 -0.02 0.84; N 4.56 -0.21 -2.47", "rates": {"25 °C": {"log10_prefactor_per_s": 10.6, "log10_rate_once_there_per_s": -28.7, "log10_rate_at_1_bar_per_s": -33.1, "its_range_over_the_methods": [-34.9, -31.1], "free_energy_of_reaction_eV": 1.63}, "400 °C": {"log10_prefactor_per_s": 10.7, "log10_rate_once_there_per_s": -6.7, "log10_rate_at_1_bar_per_s": -11.2, "its_range_over_the_methods": [-12.0, -10.4], "free_energy_of_reaction_eV": 2.14}, "900 °C": {"log10_prefactor_per_s": 10.5, "log10_rate_once_there_per_s": 0.5, "log10_rate_at_1_bar_per_s": -3.8, "its_range_over_the_methods": [-4.3, -3.3], "free_energy_of_reaction_eV": 2.84}}}, "doubts": ["Some of these results are doubtful; see the notes after them."], "notes_on_the_results": {"doubts": ["The path's stretches weren't all joined by saddles' own descents, so it may have a further hump."]}}], "run_times": ["r²SCAN+rVV10 relaxation of the film alone, in VASP, 3 runs (140 atoms): 214 to 271 s each on 16 vCPUs (AMD EPYC, Intel Xeon).", "a search for the reaction's paths with the learned potential PET-MAD and D3(BJ), 3 runs (142 atoms): 4,488 to 6,110 s each on 8 vCPUs (AMD EPYC).", "r²SCAN+rVV10 search for the saddle and its two sides, in VASP, with the learned potential PET-MAD choosing the steps, 6 runs (142 atoms): 1,454 to 3,756 s each on 16 vCPUs (AMD EPYC, Intel Xeon).", "r²SCAN+rVV10 relaxation of the products, in VASP, with the learned potential PET-MAD choosing the steps, 6 runs (142 atoms): 152 to 266 s each on 16 vCPUs (AMD EPYC, Intel Xeon).", "single points in r²SCAN+rVV10, then rev-vdW-DF2, then r²SCAN, then PBE0-D3(BJ), in VASP, 22 runs (2 to 142 atoms): 162 to 2,052 s each on 16 vCPUs (AMD EPYC, Intel Xeon).", "r²SCAN+rVV10 vibrations of the reacting atoms, by finite differences, in VASP, 24 runs (140 to 142 atoms): 607 to 1,759 s each on 16 vCPUs (AMD EPYC, Intel Xeon).", "r²SCAN+rVV10 single points with no spin, opposed spins and as a triplet, in VASP, 12 runs (142 atoms): 362 to 3,085 s each on 16 vCPUs (AMD EPYC, Intel Xeon).", "r²SCAN+rVV10 relaxation of the film once the gas is taken out, in VASP, with the learned potential PET-MAD choosing the steps, 6 runs (140 atoms): 113 to 244 s each on 16 vCPUs (AMD EPYC, Intel Xeon).", "r²SCAN+rVV10 relaxation and vibrations of the free gas, in VASP (2 atoms): 198 s on 16 vCPUs (AMD EPYC)."]}